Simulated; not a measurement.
{"material": "amorphous Al₆₅Si₃₅ oxynitride with 50% N", "nominal_atomic_percent": {"Al": 27.78, "N": 28.63, "O": 28.63, "Si": 14.96}, "how_its_cells_were_made": "The learned potential PET-MAD-S 1.6 cooled 6 melts of about 101 atoms (starting temperature 3400 to 4200 K) at 75 to 93 K/ps, with its pressure corrected to DFT's, to 45% of their starting temperature, and then to 300 K in a few ps. VASP, in r²SCAN+rVV10 without spin, then relaxed each glass's atoms and volume at 0 K. Springs kept the hot anions from pairing. So fast a quench leaves more disorder than a real glass has, and the composition may really crystallise or unmix.", "cell": "Number 2 of 6. One cell's values scatter about the glass's.", "atoms_in_the_cell": {"Al": 28, "N": 30, "O": 29, "Si": 16}, "structure": {"method": "A learned potential's quench, last relaxed in r²SCAN+rVV10 by our DFT code.", "cubic_cell_side_angstrom": 10.545, "positions_angstrom": {"Al": [[9.53, 3.04, 3.61], [4.55, 5.09, 3.97], [2.22, 2.91, 7.87], [7.62, 1.78, 2.38], [1.14, 7.55, 5.62], [4.16, 8.11, 2.43], [4.81, 3.09, 2.23], [5.6, 7.93, 10.11], [4.92, 9.89, 6.18], [5.52, 0.21, 0.99], [8.02, 0.55, 5.32], [3.3, 8.0, 7.66], [5.44, 0.22, 3.73], [4.94, 4.34, 7.32], [8.75, 3.25, 6.4], [8.82, 8.06, 5.04], [1.45, 8.92, 1.71], [9.77, 7.34, 2.65], [6.58, 7.14, 7.24], [6.93, 8.27, 2.1], [0.42, 0.05, 9.62], [4.06, 0.14, 8.63], [7.67, 4.81, 3.43], [3.16, 4.21, 10.24], [7.23, 4.29, 9.03], [0.46, 5.97, 0.24], [0.29, 9.94, 6.53], [2.35, 10.37, 4.26]], "N": [[1.95, 2.88, 0.39], [3.98, 0.56, 4.81], [4.09, 6.89, 3.82], [5.06, 8.0, 6.49], [0.45, 7.41, 1.32], [8.68, 4.37, 4.86], [9.43, 9.86, 5.29], [2.62, 6.93, 6.35], [5.96, 4.75, 2.86], [10.16, 4.37, 0.51], [10.34, 6.87, 4.47], [5.64, 0.42, 7.62], [1.92, 8.13, 9.0], [8.32, 3.41, 2.26], [5.55, 9.53, 2.38], [5.2, 9.86, 9.93], [5.06, 2.81, 6.16], [4.59, 4.25, 0.79], [10.33, 6.26, 9.03], [7.0, 8.29, 8.8], [8.79, 1.23, 3.65], [8.02, 10.54, 9.22], [5.64, 7.12, 1.25], [0.58, 3.89, 4.1], [10.06, 1.44, 10.45], [2.38, 2.58, 6.06], [0.99, 1.08, 4.12], [7.25, 5.12, 0.18], [0.66, 3.53, 8.65], [7.69, 1.83, 6.52]], "O": [[7.89, 7.26, 6.17], [8.01, 8.64, 0.74], [8.7, 5.85, 2.3], [7.25, 0.98, 0.86], [4.22, 7.23, 9.23], [8.0, 2.84, 9.75], [6.02, 3.13, 8.35], [3.05, 1.44, 9.13], [5.91, 1.74, 2.88], [6.19, 5.54, 7.96], [2.73, 9.31, 2.92], [6.46, 10.25, 5.07], [10.53, 9.55, 2.72], [4.1, 1.36, 1.12], [3.47, 4.08, 8.43], [1.52, 9.3, 5.39], [10.23, 2.37, 6.06], [2.27, 5.76, 10.43], [1.78, 10.52, 0.35], [8.18, 8.09, 3.35], [0.2, 5.22, 6.52], [3.86, 3.31, 3.79], [3.08, 8.09, 0.94], [3.43, 9.75, 7.35], [0.67, 0.25, 7.95], [9.99, 8.91, 9.5], [0.07, 8.17, 7.04], [4.68, 5.35, 5.75], [8.71, 4.38, 7.83]], "Si": [[0.98, 2.53, 5.1], [10.3, 4.86, 8.07], [2.67, 1.4, 0.26], [4.07, 6.93, 5.52], [8.36, 8.93, 9.76], [2.81, 7.28, 10.12], [6.5, 10.03, 8.75], [5.84, 5.37, 1.18], [10.26, 5.17, 4.94], [8.39, 1.4, 10.15], [3.82, 2.3, 5.21], [10.13, 0.12, 3.83], [0.35, 7.75, 8.59], [6.18, 2.02, 7.13], [8.61, 4.62, 1.08], [0.33, 3.02, 10.3]]}}, "density": {"method": "The volume that VASP's r²SCAN+rVV10 gave after the learned potential's quench.", "known_error": "It was 4% from the measured density (root mean square) in 45 oxide glasses and dense films.", "g_per_cm3": 2.96}, "thermal_conductivity": {"method": "Calculated by the harmonic theory of Allen and Feldman, in r²SCAN+rVV10 without spin, by our plane-wave PAW DFT code. That relaxed the cell's atoms again at its volume, to 0.003 eV/Å, and found its force constants by perturbation theory, at 500 eV and Γ. They were interpolated to 4×4×4 wavevectors, with the long-ranged forces of the Born charges. A mode's diffusivity sums its couplings to the others by the heat flux, and we gave that sum's delta function a Gaussian's standard deviation of 1.6 meV, which is four spacings of the lower half of the modes. The modes have Bose–Einstein statistics, and the structure is frozen at every temperature. Anharmonicity, the long free paths of sound waves, any electrons' heat and a film's interfaces are left out.", "known_error": "It usually reads low, and it failed its check on films. For about 55 bulk oxide glasses at room temperature, it gave a median 0.8 of the measured value, and 0.65 to 1.1 for eight in ten. About a quarter of those were measured as diffusivities, which we multiplied by our own heat capacities. For 19 oxide and nitride films the median was 0.8 too, but that range was 0.5 to 1.6, and it predicted the changes between one laboratory's films no better than assuming none. In–Zn and In–Ga–Zn oxides read 0.45 to 0.75, and no oxide of Hf or Zr could be checked. Other temperatures are nearly unchecked, and the cold values can be much lower still, as Si₃N₄'s was at 100 K.", "cautions": ["Some of these results are doubtful; see the notes after them."], "at_300_k_w_per_m_k": 1.37, "along_x_y_and_z_at_300_k_w_per_m_k": [1.42, 1.32, 1.35], "by_temperature_w_per_m_k": {"100 K": 0.517, "150 K": 0.827, "200 K": 1.06, "250 K": 1.24, "300 K": 1.37, "400 K": 1.53, "500 K": 1.63, "600 K": 1.7}, "notes_on_the_results": {"cautions": ["In this cell, halving or doubling the Gaussian changes the value at 100 K by 15%."]}}, "dielectric_response": {"method": "Perturbation theory in r²SCAN+rVV10 by our DFT code, on a shifted 2×2×2 mesh, with the ions' part from the harmonic modes at Γ. One soft mode can dominate that part in a cell.", "known_error": "These weren't themselves checked against measurements. In 356 oxide cells both constants were a median 2% above those of a method in VASP, whose static constant erred by about 25% against measured oxides. That one was 1.6 to 1.8 times too high for five of nine films with much La or Zr, and only 0.4 to 0.6 of the four highest measured constants, those of Nb₂O₅, SrTa₂O₆, LaLuO₃ and a bismuth borate.", "electronic_dielectric_constant": 3.35, "static_dielectric_constant": 8.11, "mean_born_charges_e": {"Al": 2.72, "N": -2.26, "O": -1.99, "Si": 3.07}}, "run_times": ["r²SCAN+rVV10 relaxation, perturbation theory with a field and Allen–Feldman sums in our DFT code (103 atoms): 435 s on 16 vCPUs (AMD EPYC)."]}